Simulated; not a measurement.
{"formula": "Na2Cu2CrS4", "space_group": "Cm", "property": "band gap", "method": {"name": "HSE06, without phonons or spin–orbit coupling", "program": "dft", "known_error": "In our tests HSE06 left no gap in two magnets that are measured to have one of about 1 eV or more."}, "notes": ["The calculation keeps the crystal's symmetry, so it could miss a gap that needs orbitals or charges to order, or atoms to pair.", "The remaining notes are on the crystal's structure and ground state.", "r²SCAN can give a metal moments that are too large, or that the real one lacks, and can choose the wrong order."], "caution": "The crystal's structure or ground state is in some doubt; see the notes after the results.", "values": {"band_gap_eV": 0.0}, "structure": {"cell": {"a": 14.351, "b": 3.526, "c": 6.758, "beta": 108.43}, "sites": [["Na", "2a", 0, 0, 0], ["Na", "2a", 0.2608, 0, 0.1228], ["Cu", "2a", 0.432, 0, 0.5581], ["Cu", "2a", 0.7492, 0, 0.6601], ["Cr", "2a", 0.0938, 0, 0.5114], ["S", "2a", 0.3455, 0, 0.7823], ["S", "2a", 0.6035, 0, 0.7647], ["S", "2a", 0.6419, 0, 0.3204], ["S", "2a", 0.9263, 0, 0.3486]], "relaxed_in": "r²SCAN", "starting_structure": "a calculated one from the Alexandria database"}, "ground_state": {"method": "r²SCAN", "program": "dft", "energy_above_hull_meV_per_atom": 75, "band_gap_eV": 0.0, "magnetic_order": "ferromagnetic", "kind_of_order_is_decided_in_this_method": false}, "notes_on_the_results": {"notes": ["Neither spin has a gap at the Fermi level in HSE06.", "The remaining notes are on the crystal's structure and ground state.", "The magnetic order is undecided, since the lowest states are too close to rank with confidence."]}, "run_times": {"this_property": ["HSE06 single point with band energies, 2 runs (9 atoms, 96 k-points, bands at 8 k-points, spin-polarised): 85 to 88 s each on 16 vCPUs (Intel Xeon).", "PBEsol+U single point, 6 runs (9 atoms, 16 k-points, spin-polarised): 8 to 17 s each on 4 vCPUs (Intel Xeon), summing to 66 s.", "PBEsol+U search for the lowest filling of the orbitals (9 atoms, 16 k-points, spin-polarised, light settings): 8 s on 4 vCPUs (Intel Xeon).", "Together these used 51 vCPU-minutes."]}}